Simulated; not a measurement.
{"formula": "Y4Ru7Ge6", "space_group": "Im-3m", "property": "Bader charges", "method": {"name": "r²SCAN, with Bader's analysis of the density", "program": "our DFT code", "known_error": "In our tests on over 100 crystals, our DFT code's and VASP's mean charges of an element differed by 0.01 e in the median, and by about 0.3 e at most, in perchlorates, where our DFT code's match a calculation with all the electrons."}, "notes": ["Sites are numbered by element in the order of the structure's list, and are given only where an element's atoms differ by 0.05 e or more.", "A Bader charge is not an oxidation state: in a salt it's usually smaller, and in an alloy it also counts how the atoms share the space.", "Our own script averages the atoms' charges, and gives any maximum of the density on a bond between two like atoms of a non-metal or metalloid to those atoms.", "Electrons between the atoms, as in an electride, count as an atom's unless the density has a maximum there."], "values": {"mean_charges_e": {"Y": 1.71, "Ru": -0.62, "Ge": -0.42}, "charges_of_unlike_sites_e": {"Ru1": -0.55, "Ru2": -0.63}, "mean_basin_volumes_Å3": {"Y": 13.6, "Ru": 18.5, "Ge": 17.6}}, "structure": {"cell": {"a": 8.333}, "sites": [["Y", "8c", 0.25, 0.25, 0.25], ["Ru", "2a", 0, 0, 0], ["Ru", "12d", 0.25, 0, 0.5], ["Ge", "12e", 0.3181, 0, 0]], "relaxed_in": "r²SCAN", "starting_structure": "a calculated one from the Alexandria database"}, "ground_state": {"method": "r²SCAN", "program": "our DFT code", "energy_above_hull_meV_per_atom": 51, "magnetic_order": "none"}, "run_times": {"this_property": ["Our DFT code, r²SCAN single point with Bader charges (17 atoms, 7×7×7 k-mesh): 41 s on 4 vCPUs (Intel Xeon)."]}}